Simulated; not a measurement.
{"series": "As between the atoms in different crystals, at a charge of +3, as a scatterer of heat", "what_changes": "the host, in order of its own conductivity", "about": "These values are gathered from the members' own records, and the series may have further members that aren't given here. A pair of members is compared in the methods that have both. The methods disagree on it if two put it in opposite orders, each by more than any stated margin, and it's otherwise too close to tell if one is within that margin. Signs are counted likewise. A percentage is null where the mean size is within the margin. Agreement between methods doesn't show that they're right.", "quantities": [{"quantity": "the thermal resistivity that 1e20 defects per cm³ add at 300 K, in m K/kW", "methods_and_checks": ["Each value is from VASP's force constants in that method, our T-matrix for one defect, and phono3py's Boltzmann equation, with our own sum over the three lowest branches. HSE06 and PBEsol take part of their force constants from r²SCAN, so the three aren't independent. Scattering by free carriers is left out, and for dopants that give them the measured added resistivity is typically four times r²SCAN's. For other impurities r²SCAN's is typically off by a factor of 1.6, either way. Both missed our pass mark of 1.5. Defects nearly always lower the conductivity, so the tally of signs says little here."], "members": [{"member": "In2O3", "note": "It's rough in every method, for a reason that its own record gives.", "r²SCAN": 126.0, "HSE06": 142.0, "PBEsol": 125.0}, {"member": "monoclinic HfO2", "r²SCAN": 26.4, "HSE06": 27.2, "PBEsol": 27.4}, {"member": "ordered InGaZnO4", "note": "It's rough in r²SCAN and PBEsol, for a reason that its own record gives.", "r²SCAN": 38.4, "PBEsol": 38.8}, {"member": "Al2O3", "r²SCAN": 14.6, "HSE06": 14.7, "PBEsol": 15.5}, {"member": "ZnO", "r²SCAN": 30.5}, {"member": "MgO", "r²SCAN": 18.5, "HSE06": 18.9, "PBEsol": 19.8}, {"member": "GaN", "note": "It's rough in PBEsol, for a reason that its own record gives.", "r²SCAN": 11.3, "HSE06": 8.01, "PBEsol": 11.8}, {"member": "BeO", "note": "It's rough in PBEsol, for a reason that its own record gives.", "r²SCAN": 8.74, "HSE06": 8.08, "PBEsol": 8.04}, {"member": "cubic BN", "r²SCAN": 3.64, "HSE06": 3.32, "PBEsol": 3.47}], "agreement": {"all methods": {"on_each_member's_sign": {"agree": 8, "disagree": 0}, "on_each_pair's_order": {"agree": 27, "disagree": 1}}, "PBEsol against r²SCAN": {"on_each_member's_sign": {"agree": 8, "disagree": 0}, "on_each_pair's_order": {"agree": 28, "disagree": 0}, "mean_difference": 0.279, "mean_absolute_difference_as_percent_of_the_mean_size": 2.4, "mean_absolute_difference_in_changes_between_members_as_percent_of_their_mean_size": 2.6}, "HSE06 against r²SCAN": {"on_each_member's_sign": {"agree": 7, "disagree": 0}, "on_each_pair's_order": {"agree": 20, "disagree": 1}, "mean_difference": 1.86, "mean_absolute_difference_as_percent_of_the_mean_size": 10.3, "mean_absolute_difference_in_changes_between_members_as_percent_of_their_mean_size": 15.0}}}, {"quantity": "the fall in the conductivity, as a mean over directions, at 300 K with 1e20 defects per cm³, in per cent", "methods_and_checks": ["Each value is from VASP's force constants in that method, our T-matrix for one defect, and phono3py's Boltzmann equation, with our own sum over the three lowest branches. HSE06 and PBEsol take part of their force constants from r²SCAN, so the three aren't independent. Scattering by free carriers is left out, and for dopants that give them the measured added resistivity is typically four times r²SCAN's. For other impurities r²SCAN's is typically off by a factor of 1.6, either way. Both missed our pass mark of 1.5. Defects nearly always lower the conductivity, so the tally of signs says little here."], "members": [{"member": "In2O3", "note": "It's rough in every method, for a reason that its own record gives.", "r²SCAN": 61.9, "HSE06": 63.6, "PBEsol": 60.5}, {"member": "monoclinic HfO2", "r²SCAN": 25.7, "HSE06": 26.2, "PBEsol": 26.6}, {"member": "ordered InGaZnO4", "note": "It's rough in r²SCAN and PBEsol, for a reason that its own record gives.", "r²SCAN": 48.6, "PBEsol": 47.5}, {"member": "Al2O3", "r²SCAN": 36.2, "HSE06": 35.1, "PBEsol": 35.7}, {"member": "ZnO", "r²SCAN": 58.2}, {"member": "MgO", "r²SCAN": 48.3, "HSE06": 49.2, "PBEsol": 50.1}, {"member": "GaN", "note": "It's rough in PBEsol, for a reason that its own record gives.", "r²SCAN": 72.8, "HSE06": 65.2, "PBEsol": 72.3}, {"member": "BeO", "note": "It's rough in PBEsol, for a reason that its own record gives.", "r²SCAN": 75.2, "HSE06": 75.3, "PBEsol": 74.7}, {"member": "cubic BN", "r²SCAN": 74.1, "HSE06": 74.4, "PBEsol": 74.6}], "agreement": {"margin": 1.0, "all methods": {"on_each_member's_sign": {"agree": 8, "disagree": 0}, "on_each_pair's_order": {"agree": 26, "disagree": 0, "too_close_to_tell": 2}}, "PBEsol against r²SCAN": {"on_each_member's_sign": {"agree": 8, "disagree": 0}, "on_each_pair's_order": {"agree": 26, "disagree": 0, "too_close_to_tell": 2}, "mean_difference": -0.1, "mean_absolute_difference_as_percent_of_the_mean_size": 1.6, "mean_absolute_difference_in_changes_between_members_as_percent_of_their_mean_size": 5.7}, "HSE06 against r²SCAN": {"on_each_member's_sign": {"agree": 7, "disagree": 0}, "on_each_pair's_order": {"agree": 20, "disagree": 0, "too_close_to_tell": 1}, "mean_difference": -0.743, "mean_absolute_difference_as_percent_of_the_mean_size": 3.1, "mean_absolute_difference_in_changes_between_members_as_percent_of_their_mean_size": 13.0}}}]}